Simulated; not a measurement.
{"formula": "KSrNbSe4", "space_group": "P2_1/m", "property": "relaxed structure and formation energy", "method": {"name": "r²SCAN+rVV10", "program": "dft"}, "notes": ["A learned potential took the relaxation's first steps, and DFT finished it. No distortion of lower symmetry was looked for, except any that an order of spins or orbitals brings, so the crystal may be unstable against one.", "The hull is built from a list of measured and predicted phases of these elements, in the same method. Most of those were relaxed by a learned potential and then loosely by DFT, which in a few left the potential's cell as it was.", "In our tests the cohesive energies of 22 transition metals missed by 0.4 eV per atom on average, and a compound carries its elements' errors in proportion.", "A label such as Se1 counts that element's sites, in the structure's order.", "Our list of phases has no other structure of this formula, so none was compared.", "The gap in r²SCAN+rVV10 is typically 20 to 30% too narrow, by our tests."], "structure": {"cell": {"a": 7.156, "b": 7.106, "c": 8.966, "beta": 107.79}, "sites": [["K", "2e", 0.2296, 0.25, 0.4329], ["Sr", "2e", 0.2707, 0.25, 0.9483], ["Nb", "2e", 0.7132, 0.25, 0.8065], ["Se", "2e", 0.9037, 0.25, 0.077], ["Se", "2e", 0.9153, 0.25, 0.6377], ["Se", "4f", 0.4905, 0.5115, 0.757]], "relaxed_in": "r²SCAN+rVV10", "before_relaxation": {"source": "a calculated one from the Alexandria database", "space_group": "P2_1/m", "cell": {"a": 7.249, "b": 7.246, "c": 9.238, "beta": 107.24}, "sites": [["K", "2e", 0.2324, 0.25, 0.4339], ["Sr", "2e", 0.2722, 0.25, 0.9498], ["Nb", "2e", 0.7175, 0.25, 0.8126], ["Se", "2e", 0.9059, 0.25, 0.0753], ["Se", "2e", 0.921, 0.25, 0.6477], ["Se", "4f", 0.4968, 0.51, 0.7647]]}}, "values": {"formation_energy_eV_per_atom": -1.46, "energy_above_hull_meV_per_atom": 21, "cohesive_energy_eV_per_atom": 4.38, "band_gap_eV": 1.85, "gap_is_direct": false, "least_direct_gap_eV": 1.86, "density_g_per_cm3": 4.1, "volume_Å3_per_atom": 31.01, "magnetic_order": "none", "dimensions_of_bonding": 3, "is_polar": false, "nearest_neighbours_Å": {"Nb–Se": 2.39, "Sr–Se": 3.15, "K–Se": 3.31}, "neighbours": {"K": "8 Se at 3.31 to 3.70 Å", "Sr": "8 Se (6 at 3.15 to 3.24 and 2 at 3.75 Å) and 2 Nb at 3.76 and 3.80 Å [1 more Se at 4.32 Å]", "Nb": "4 Se (2 at 2.39 and 2 at 2.40 Å) [NbSe₄ tetrahedron, angles 101 to 112°]", "Se1": "1 Nb at 2.39 Å, 3 Sr (1 at 3.17 and 2 at 3.75 Å) and 1 K at 3.33 Å", "Se2": "1 Nb at 2.39 Å, 1 Sr at 3.15 Å and 3 K (1 at 3.31 and 2 at 3.70 Å)", "Se3": "1 Nb at 2.40 Å, 2 Sr at 3.16 and 3.24 Å and 2 K at 3.45 and 3.47 Å"}, "lowest_mixture_of_other_formulas": [{"formula": "K3NbSe4", "space_group": "Pnma", "share_of_atoms": 0.327, "formation_energy_eV_per_atom": -1.315, "structure_is_from": "the Materials Project"}, {"formula": "SrSe", "space_group": "Fm-3m", "share_of_atoms": 0.286, "formation_energy_eV_per_atom": -2.388, "structure_is_from": "the Materials Project"}, {"formula": "NbSe3", "space_group": "P2_1/m", "share_of_atoms": 0.245, "formation_energy_eV_per_atom": -0.801, "structure_is_from": "the Materials Project"}, {"formula": "KNb2Se4", "space_group": "Pbcm", "share_of_atoms": 0.143, "formation_energy_eV_per_atom": -1.21, "structure_is_by_analogy": true}], "energy_above_that_mixture_meV_per_atom": 21}, "notes_on_the_results": {"notes": ["Through its 8 Se, Sr shares edges with 4 Sr and 4 Nb, and corners with 2 Sr. Through its 4 Se, Nb shares edges with 4 Sr. That count leaves out K.", "The formation energy is relative to bcc K, fcc Sr (ferromagnetic in r²SCAN+rVV10, unlike the real metal; the moments lower that metal by about 8 meV per Sr atom), bcc Nb and trigonal Se.", "No moments survive from a start with parallel spins.", "The band gap is indirect, from a point near k = (0.34, 0, 0.17) to Γ. The least direct gap lies at Γ. Here k is in the reciprocal axes of the conventional cell."], "on_the_method": {"known_error": "On compounds with a large volume per atom in our tests, it missed measured formation enthalpies by 0.06 eV per atom and volumes by 1.7% on average. Its competing phases and elements may have used any of our builds. Put on one zero, their energies agreed within 0.13 meV per atom in nine of ten, but about one magnetic run in fifty ended in another state."}}, "run_times": {"relaxation_and_ground_state": ["The learned potential PET-MAD, first guess at the structure, which DFT may not use (14 atoms): 16 s on 4 vCPUs (AMD EPYC).", "r²SCAN+rVV10 single point (14 atoms, 24 k-points, spin-polarised): 25 s on 4 vCPUs (Intel Xeon).", "r²SCAN+rVV10 single point (14 atoms, 96 k-points): 16 s on 16 vCPUs (Intel Xeon).", "r²SCAN+rVV10 relaxation (14 atoms, 24 k-points, 7 steps): 11 s on 16 vCPUs (Intel Xeon).", "r²SCAN+rVV10 single point with band energies, 2 runs (14 atoms, 24 k-points): 12 s (bands at 16 k-points) and 19 s (bands at 74 k-points) on 16 vCPUs (Intel Xeon).", "r²SCAN+rVV10 single point with band energies (14 atoms, 24 k-points, bands at 10 k-points): 28 s on 4 vCPUs (Intel Xeon).", "Together these used 20 vCPU-minutes."]}}